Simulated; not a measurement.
{"formula": "Y2Cu4AlSi3", "space_group": "P-4m2", "property": "electric field gradients and quadrupole couplings", "method": {"name": "r²SCAN", "program": "dft", "known_error": "In our tests on 74 crystals, 83 quadrupole couplings of various elements lay typically 10% from the measured ones, and within 25% four times in five, though small ones can be far off."}, "notes": ["The gradients are for atoms at rest. Vzz is the tensor's principal value of largest size. A coupling is the size of eQVzz/h, for the isotope's tabulated quadrupole moment Q (Stone, IAEA, INDC(NDS)-0833, 2021). A site's number counts its element's sites in the structure's order."], "caution": "Some of these results are doubtful; see the notes after them.", "structure": {"cell": {"a": 3.948, "c": 10.15}, "sites": [["Y", "2g", 0, 0.5, 0.2408], ["Cu", "1a", 0, 0, 0], ["Cu", "1b", 0.5, 0.5, 0], ["Cu", "2g", 0, 0.5, 0.6396], ["Al", "1c", 0.5, 0.5, 0.5], ["Si", "1d", 0, 0, 0.5], ["Si", "2g", 0, 0.5, 0.8687]], "relaxed_in": "r²SCAN", "starting_structure": "a calculated one from the Alexandria database"}, "values": {"sites": {"Y": {"Vzz_1e21_V_per_m2": 4.25, "asymmetry": 0.62}, "Cu1": {"Vzz_1e21_V_per_m2": -0.84, "asymmetry": 0.0, "Vzz_axis": "along c", "isotope": "63Cu", "quadrupole_coupling_size_MHz": 4.49, "highest_NQR_line_MHz": 2.24}, "Cu2": {"Vzz_1e21_V_per_m2": -1.12, "asymmetry": 0.0, "Vzz_axis": "along c", "isotope": "63Cu", "quadrupole_coupling_size_MHz": 5.98, "highest_NQR_line_MHz": 2.99}, "Cu3": {"Vzz_1e21_V_per_m2": -1.2, "asymmetry": 0.13, "Vzz_axis": "along c (towards a neighbouring Si)", "isotope": "63Cu", "quadrupole_coupling_size_MHz": 6.37, "highest_NQR_line_MHz": 3.19}, "Al": {"Vzz_1e21_V_per_m2": -2.46, "asymmetry": 0.0, "isotope": "27Al", "quadrupole_coupling_size_MHz": 8.72, "highest_NQR_line_MHz": 2.61}, "Si1": {"Vzz_1e21_V_per_m2": -2.21, "asymmetry": 0.0}, "Si2": {"Vzz_1e21_V_per_m2": -0.24, "asymmetry": 0.71}}}, "ground_state": {"method": "r²SCAN", "program": "dft", "energy_above_hull_meV_per_atom": 10, "magnetic_order": "none"}, "notes_on_the_results": {"notes": ["By Löwdin's projections, Cu1's d orbitals hold 9.68 electrons, and dxy + dx²−y² − (dxz + dyz)/2 − dz² is +0.03, with z along the axis of Vzz; Cu2's d orbitals hold 9.68 electrons, and dxy + dx²−y² − (dxz + dyz)/2 − dz² is +0.02, with z along the axis of Vzz; Cu3's d orbitals hold 9.67 electrons, and dxy + dx²−y² − (dxz + dyz)/2 − dz² is +0.01, with z along the axis of Vzz. These counts move charge from anions to cations, so they compare only between sites with like neighbours, and to about 0.03 electron. A positive imbalance makes Vzz more positive, but uneven p orbitals, which aren't counted, often outweigh it.", "At Y, Al, Si1 and Si2, a coarser mesh of k-points may change the gradient by up to a quarter, or by 0.04 × 10²¹ V/m² where it is small."]}, "run_times": {"this_property": ["r²SCAN single point with electric field gradients (10 atoms, 2,560 k-points): 25 s on 16 vCPUs (AMD EPYC).", "r²SCAN single point with electric field gradients (10 atoms, 1,152 k-points): 53 s on 4 vCPUs (AMD EPYC).", "r²SCAN single point (10 atoms, 588 k-points): 41 s on 4 vCPUs (AMD EPYC).", "Together these used 13 vCPU-minutes."]}}